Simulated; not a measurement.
{"formula": "Ba2YPd4Sn3", "space_group": "P-4m2", "property": "Mössbauer parameters", "of": {"nucleus": "119Sn"}, "method": {"name": "r²SCAN", "program": "dft", "known_error": "In our tests its isomer shifts missed 27 measured ones by 0.12 mm/s on average, and its splittings were typically a quarter off, and too large for tin(II)."}, "notes": ["The parameters are for atoms at rest. Velocities are for the γ ray of 23.87 keV. The splitting has the sign of eQVzz, for the excited level's tabulated quadrupole moment Q of −132 mb (Stone, IAEA, INDC(NDS)-0833, 2021). A site's number counts its element's sites in the structure's order.", "The isomer shift is against CaSnO₃ or SnO₂, from the density at the nucleus by a straight line that is fitted to the measured shifts of 27 sites. How well it ranks similar crystals hasn't been tested.", "Spin–orbit coupling is left out, which can move the gradients at and beside Sn. In our tests it moved some heavy elements' by next to nothing, and Bi's in Bi₂Se₃ by over half."], "values": {"sites": {"Sn1": {"isomer_shift_mm_per_s": 1.72, "quadrupole_splitting_mm_per_s": -0.37, "Vzz_1e21_V_per_m2": 4.46, "asymmetry": 0, "Vzz_axis": "along c"}, "Sn2": {"isomer_shift_mm_per_s": 1.88, "quadrupole_splitting_mm_per_s": 0.16, "Vzz_1e21_V_per_m2": -1.82, "asymmetry": 0.44, "Vzz_axis": "along c (towards a neighbouring Pd)"}}, "mean_isomer_shift_mm_per_s": 1.82}, "structure": {"cell": {"a": 4.723, "c": 11.28}, "sites": [["Ba", "2g", 0, 0.5, 0.2667], ["Y", "1a", 0, 0, 0], ["Pd", "1c", 0.5, 0.5, 0.5], ["Pd", "1d", 0, 0, 0.5], ["Pd", "2g", 0, 0.5, 0.8577], ["Sn", "1b", 0.5, 0.5, 0], ["Sn", "2g", 0, 0.5, 0.6153]], "relaxed_in": "r²SCAN", "starting_structure": "a calculated one from the Alexandria database"}, "ground_state": {"method": "r²SCAN", "program": "dft", "energy_above_hull_meV_per_atom": 68, "magnetic_order": "none"}, "notes_on_the_results": {"notes": ["By Löwdin's projections, Sn1's valence shell holds 1.37 s and 3.08 p electrons, of which the p orbital along the axis of Vzz holds 0.99 electrons, and the two across it 1.05 each on average; Sn2's valence shell holds 1.38 s and 2.78 p electrons, of which the p orbital along the axis of Vzz holds 0.95 electrons, and the two across it 0.92 each on average. These counts move charge from anions to cations, so they compare only between sites with like neighbours, and to about 0.03 electron. In our tests an imbalance of under 0.2 electron followed the gradient poorly. In a few test crystals an s electron was worth about +3.6 mm/s of shift, and a p electron −0.4."]}, "run_times": {"this_property": ["r²SCAN single point with electric field gradients, 2 runs (10 atoms): 17 s (768 k-points) and 22 s (1,568 k-points) on 16 vCPUs (AMD EPYC).", "r²SCAN single point (10 atoms, 384 k-points): 48 s on 4 vCPUs (AMD EPYC).", "Together these used 14 vCPU-minutes."]}}